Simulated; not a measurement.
{"property": "formation energy and charge levels of a defect in a 2D semiconductor or insulator", "host": "monolayer WS₂ (2H) under 2% biaxial compression", "formula": "WS2", "defect": "Br on a site of S", "symbol": "Br_S", "series": ["Atoms on a site of S, in monolayer WS₂ under 2% biaxial compression, with what is put in changing", "Br_S in monolayer WS₂, with the biaxial strain changing"], "method": "Plane-wave PAW DFT in our DFT code, on a free-standing monolayer that repeats only in its plane, with no symmetry and no vibrations. r²SCAN+rVV10 made 59 rough relaxations in a cell of 48 sites at one k-point, from different sites, remade bonds, random moves and net spins, and from the lowest neutral shapes among 120 relaxations in a learned potential. The search had no starts from the learned potential PET-MAD. In 3,051 other cases its starts gave a neutral form over 0.1 eV (4% of a typical gap) below the other first starts' in 1.0%, and such a form of another defect in 2.4%. That test covered only neutral states. r²SCAN+rVV10 relaxed the lowest few at each charge in the main cell of 108 sites at Γ, and HSE06, which has no dispersion here, relaxed the lowest few of those, and each charge's shape at the next. r²SCAN+rVV10 also tried HSE06's lowest. rev-vdW-DF2 relaxed only r²SCAN+rVV10's lowest, or failing that HSE06's. Each of these three functionals has its own lattice, which is strained and held. Forces were brought under 0.025 eV/Å. The charges from −2 to +2 were tried. The screened hybrid is a single point on HSE06's structure. It is r²SCAN with a share of exact exchange that follows the sheet's calculated screening, from 7% at short range to 100% at long range. Spin–orbit coupling is only in the values that name it, which are single points with any moment along the normal. Each listed charge's lowest state in the main cell was tested by our DFT code's search for lower electronic states. A charged cell is corrected to a lone defect by our own form of the dielectric-slab correction (after Komsa and others, Phys. Rev. X 4, 031044), with r²SCAN+rVV10's static polarisabilities and the far atoms' potentials.", "lab_check_and_known_error": "This kind missed its lab check for levels, sites and ionisation energies, and passed it for the type of doping. The levels were measured by tunnelling in Mo and W dichalcogenides on substrates, while these sheets are free, and are themselves uncertain by 0.1 to 0.35 eV. With spin–orbit shifts added, HSE06's one-electron levels missed 21 measured depths by 0.30 eV on average (14% of the gap, against a mark of 10%), mostly by being shallower, and ordered 87% of clearly different pairs rightly. Its charge transition levels missed 12 by 0.29 eV (15%), the screened hybrid's by 0.27 (14%), and both ordered only 55% rightly. HSE06 had the measured type of doping in 24 of 26 cases, and the site, shape or spin in 10 of 14, some of them measured on thicker crystals, and two hosts' ionisation energies missed by 3% on average. Before doubtful measurements were set aside those were 25 of 29, 10 of 15 and, for three hosts, 6%. No formation energy was checked against a measurement. In r²SCAN+rVV10, and mostly in Mo and W dichalcogenides, a cell about twice as large moved formation energies and levels by 0.02 eV on average (under 1% of the mean energy or gap), though a shallow carrier's can move by 0.2. In that functional VASP repeated 49 formation energies to 0.02 eV on average (0.7% of their mean size), and 99 levels to under 0.01 eV (0.3% of the gap). In 59 cases from across this kind, a search with three times the starts found an HSE06 state that was over 0.1 eV lower (4% of a typical gap) at 10 of 195 charges, by up to 0.85 eV, though at none in a Mo or W dichalcogenide.", "definitions": "A defect counts as named while its guests stay near their sites and no other atom leaves its own by most of a bond. Other defects of the same atoms, such as swaps, weren't searched in full. Charge transition levels are thermodynamic, between the lowest shapes and spins found at each charge, and include the weakly screened energy of charging a sheet in vacuum. Of the band gaps, only the screened hybrid's and G₀W₀'s have that energy too, so a level just beyond another method's edge (a negative depth) can be inside a free sheet's gap. The screened hybrid's depths can be a few tenths of an eV too large, as its gap is mostly wider than G₀W₀'s and lacks spin–orbit coupling. A substrate or a dielectric would narrow the gap, and make donors and acceptors shallower. A carrier spreads over the cell if its mean weight on the outer half of the atoms is over 60% of that on all. A charge that is only such a carrier isn't counted, and a method that doesn't hold a charge has no value for its levels. A defect that is positive at mid-gap acts as a donor, and one that is negative as an acceptor, while a neutral one may still be a deep trap. There two charges are given where a level lies within 0.1 eV, and a neutral defect's spread carrier counts as given up. The screening length is 2π times the in-plane polarisability. One-electron levels are Kohn–Sham eigenvalues above that method's valence band, aligned by the far atoms with no charge correction. They're among the ten bands on either side of the last filled one, less those that spread over the cell. Without spin or spin–orbit coupling each holds two electrons. HSE06's solid reservoirs have r²SCAN+rVV10's cells, which are scaled to its own minimum unless they hold layers, chains or molecules. In a limit that is rich in one of the host's elements, the monolayer sets the other's, and no further compound is considered. A method in which the monolayer is unstable against its elements has no such limits. Heights count from the bent sheet, and nearest atoms are in Å from the defect's middle, with z along the normal. Moments are Hirshfeld's. A small v is a vacancy.", "notes": ["At the charge +2, r²SCAN+rVV10 didn't hold a further hole at the defect.", "At the charge -2 an atom drifted away from the sheet in at least one method, so the levels and the stable charges leave it out."], "host_values": {"lattice_constants_Å": {"HSE06": [3.096], "r²SCAN+rVV10": [3.107], "rev-vdW-DF2": [3.11]}, "bonds_in_HSE06_Å": {"W–S": [2.39]}, "band_gap_eV": {"HSE06": 2.55, "screened hybrid": 3.12, "r²SCAN+rVV10": 2.11, "rev-vdW-DF2": 1.87, "r²SCAN+rVV10 with spin–orbit coupling": 1.76}, "valence_band_from_the_vacuum_eV": {"HSE06": -6.03, "screened hybrid": -6.36, "r²SCAN+rVV10": -5.87, "rev-vdW-DF2": -5.84, "r²SCAN+rVV10 with spin–orbit coupling": -5.65}, "static_screening_length_in_r²SCAN+rVV10_Å": 36.9, "formation_energy_eV_per_formula_unit": {"HSE06": -2.7, "r²SCAN+rVV10": -2.5, "rev-vdW-DF2": -2.45}}, "formation_energy_when_neutral_eV": {"from solid Br (Cmce) and α-S": {"HSE06": 2.36, "r²SCAN+rVV10": 2.3, "rev-vdW-DF2": 2.28}, "on the two limits": "They are lower bounds, since a guest's own compounds with the host's elements may form first, which can raise them by several eV.", "W-rich, with Br from solid Br (Cmce)": {"HSE06": 1.01, "r²SCAN+rVV10": 1.05, "rev-vdW-DF2": 1.06}, "S-rich, with Br from solid Br (Cmce)": {"HSE06": 2.36, "r²SCAN+rVV10": 2.3, "rev-vdW-DF2": 2.28}}, "charge_with_the_Fermi_level_at_mid_gap": {"HSE06": "+1", "screened hybrid": "+1", "r²SCAN+rVV10": "+1", "rev-vdW-DF2": "+1"}, "charges_stable_within_the_gap": {"HSE06": [1, 0, -1], "screened hybrid": [1, 0, -1]}, "charge_transition_levels": [{"transition": "(+1/0)", "from_the_vacuum_eV": {"HSE06": -4.55, "screened hybrid": -4.61, "r²SCAN+rVV10": -4.62, "rev-vdW-DF2": -4.72, "r²SCAN+rVV10 with spin–orbit coupling": -4.63}, "above_the_valence_band_eV": {"HSE06": 1.48, "screened hybrid": 1.75, "r²SCAN+rVV10": 1.25, "rev-vdW-DF2": 1.12, "r²SCAN+rVV10 with spin–orbit coupling": 1.02}, "below_the_conduction_band_eV": {"HSE06": 1.07, "screened hybrid": 1.37, "r²SCAN+rVV10": 0.86, "rev-vdW-DF2": 0.75, "r²SCAN+rVV10 with spin–orbit coupling": 0.74}}, {"transition": "(0/-1)", "from_the_vacuum_eV": {"HSE06": -3.76, "screened hybrid": -3.85, "r²SCAN+rVV10": -3.89, "rev-vdW-DF2": -4.1, "r²SCAN+rVV10 with spin–orbit coupling": -3.91}, "above_the_valence_band_eV": {"HSE06": 2.27, "screened hybrid": 2.51, "r²SCAN+rVV10": 1.97, "rev-vdW-DF2": 1.75, "r²SCAN+rVV10 with spin–orbit coupling": 1.75}, "below_the_conduction_band_eV": {"HSE06": 0.28, "screened hybrid": 0.61, "r²SCAN+rVV10": 0.13, "rev-vdW-DF2": 0.13, "r²SCAN+rVV10 with spin–orbit coupling": 0.02}}], "agreement_of_the_methods": "HSE06, r²SCAN+rVV10 and rev-vdW-DF2 agree on the sign of the formation energy from the elements, and span 0.08 eV, or 3% of the largest. HSE06, screened hybrid, r²SCAN+rVV10 and rev-vdW-DF2 agree on its charge at mid-gap. From the vacuum, the 4 functionals' (+1/0) levels span 0.17 eV, or 7% of HSE06's gap. From the vacuum, the 4 functionals' (0/-1) levels span 0.34 eV, or 13% of HSE06's gap.", "states": [{"charge": 1, "method": "HSE06", "net_spin_μB": 0, "structure": "One Br lies 0.27 Å outwards from a site of S, with 3 W at 2.58 Å.", "Bader_charges_e": ["Br -0.36"], "one_electron_levels_in_the_gap_eV": {"HSE06": ["2.22 (×2): empty, 53% on W, 38% on S, 9% on Br", "2.34: empty, 49% on W, 44% on S, 6% on Br"], "r²SCAN+rVV10 with spin–orbit coupling": ["1.44 (×2): empty", "1.55 (×2): empty"]}, "charge_correction_eV": 0.84, "nearest_atoms": ["Br 0.00 0.00 1.89", "W 0.00 -1.82 0.07", "W -1.57 0.91 0.07", "W 1.57 0.91 0.07", "S 0.00 0.00 -1.46", "S -1.57 2.72 1.62", "S 1.57 -2.72 1.62", "S 3.14 0.00 1.62", "S 1.57 2.72 1.62", "S -3.14 0.00 1.62", "S -1.57 -2.72 1.62"]}, {"charge": 0, "method": "HSE06", "net_spin_μB": 1, "structure": "One Br lies 0.47 Å outwards and 0.16 Å sideways from a site of S, with 3 W at 2.62 (×2) and 2.93 Å.", "largest_moments_μB": ["W 0.54", "Br 0.12", "W 0.06", "W 0.06"], "Bader_charges_e": ["Br -0.41"], "one_electron_levels_in_the_gap_eV": {"HSE06": ["1.25: up, filled, 57% on W, 29% on S, 14% on Br", "2.39 (×2): up, empty, 50% on W, 44% on S, 6% on Br", "2.33: down, empty, 52% on W, 40% on S, 7% on Br", "2.41: down, empty, 51% on W, 43% on S, 6% on Br"], "r²SCAN+rVV10 with spin–orbit coupling": ["1.12: filled", "1.61 (×2): empty", "1.64: empty"]}, "nearest_atoms": ["Br 0.00 0.00 2.09", "W 0.13 -1.71 0.11", "W -1.42 0.97 0.11", "W 1.73 1.00 -0.06", "S -1.44 -2.65 1.64", "S -3.01 0.08 1.64", "S 0.11 0.07 -1.48", "S 3.23 0.10 1.57", "S 1.71 2.75 1.57", "S -1.41 2.80 1.63", "S 1.72 -2.62 1.63"]}, {"charge": -1, "method": "HSE06", "net_spin_μB": 0, "structure": "One Br lies 0.83 Å outwards and 0.30 Å sideways from a site of S, with 3 W at 2.78 (×2) and 3.30 Å.", "Bader_charges_e": ["Br -0.46"], "one_electron_levels_in_the_gap_eV": {"HSE06": ["1.29: filled, 57% on W, 30% on S, 12% on Br", "2.36: empty, 54% on W, 42% on S"], "r²SCAN+rVV10 with spin–orbit coupling": ["0.96 (×2): filled", "1.60 (×2): empty"]}, "charge_correction_eV": 0.83, "nearest_atoms": ["Br 0.00 0.00 2.44", "W 0.27 -1.53 0.13", "W -1.18 0.99 0.13", "W 1.80 1.03 -0.13", "S -2.87 0.16 1.64", "S -1.29 -2.57 1.64", "S 1.81 2.76 1.53", "S 3.30 0.18 1.53", "S 1.84 -2.52 1.62", "S -1.26 2.85 1.62", "S 0.22 0.12 -1.59"], "next_states_found": [{"higher_by_eV": {"HSE06": 0.15}, "net_spin_μB": 2, "structure": "One Br lies 0.81 Å outwards and 0.20 Å sideways from a site of S, with 3 W at 2.72 and 3.11 (×2) Å."}]}], "run_times": ["r²SCAN+rVV10 single point in our DFT code (48 atoms): 15 s on 4 vCPUs (AMD EPYC).", "r²SCAN+rVV10 rough relaxations of the search, up to eight in turn, in our DFT code, 18 runs (48 atoms): 27 to 5,993 s each on 4 vCPUs (AMD EPYC 9755).", "relaxations with a learned potential, and not DFT (48 atoms): 2 s on one shared H100.", "r²SCAN+rVV10 single point in our DFT code, 6 runs (108 atoms): 39 to 143 s each on 16 vCPUs (AMD EPYC 9755, Intel Xeon).", "r²SCAN+rVV10 relaxation in our DFT code, 8 runs (108 atoms): 53 to 3,003 s each on 16 vCPUs (AMD EPYC 9755, Intel Xeon 6975P-C).", "HSE06 single point in our DFT code (108 atoms): 9 s on one H200.", "HSE06 relaxation in our DFT code, 12 runs (108 atoms): 12 to 83 s each on one H100.", "HSE06 search for a lower electronic state in our DFT code, 4 runs (108 atoms): 31 to 49 s each on one H100.", "r²SCAN+rVV10 search for a lower electronic state in our DFT code, 4 runs (108 atoms): 216 to 618 s each on 16 vCPUs (AMD EPYC 9755, Intel Xeon 6975P-C).", "screened hybrid single point in our DFT code (108 atoms): 482 s on 16 vCPUs (AMD EPYC).", "screened hybrid single point with a search for a lower electronic state in our DFT code, 4 runs (108 atoms): 38 to 126 s each on one H100.", "rev-vdW-DF2 single point in our DFT code (108 atoms): 51 s on 16 vCPUs (AMD EPYC 9755).", "rev-vdW-DF2 relaxation with a search for a lower electronic state in our DFT code, 4 runs (108 atoms): 77 to 1,325 s each on 16 vCPUs (AMD EPYC 9755, Intel Xeon 6975P-C).", "r²SCAN+rVV10 spin–orbit single point in our DFT code (108 atoms): 10 s on one H100.", "r²SCAN+rVV10 spin–orbit single point with a search for a lower electronic state in our DFT code, 4 runs (108 atoms): 16 to 44 s each on one H100."]}